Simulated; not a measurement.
{"formula": "K2PuPd3H12", "space_group": "R-3m", "property": "plasma frequency and Fermi velocity", "method": {"name": "r²SCAN", "program": "The DFT code and BoltzTraP2 26.3.1", "known_error": "In our tests on 28 metals, its plasma frequencies missed the measured ones by 13% in the median and were mostly too high, most of all in the magnets Fe and FeSn, at 1.7 and 2.6 times the measured."}, "notes": ["BoltzTraP2 interpolated the bands from 2100 irreducible k-points. The sums over the Fermi surface are at 300 K, without spin–orbit coupling. The plasma frequency is Drude's, unscreened. All electrons are taken to have one mean free path λ, which isn't calculated. Correlations that make electrons heavier are left out.", "In reality an actinide's 5f bands are much changed by spin–orbit coupling and by correlation, which are left out, so these figures are only a rough guide wherever those bands reach the Fermi level.", "These are the figures of the magnetic order that is given, and can change much with that order.", "The remaining notes are on the crystal's structure and ground state.", "A partly filled 5f shell has several states in r²SCAN, and a calculation can end in one that is up to 0.1 eV per atom above the lowest, with another gap and another ranking of the magnetic orders. In our tests, r²SCAN's volumes for metals with moments on plutonium ran from 6% too small to 10% too large.", "The ground state's moments on plutonium are the spins alone, without the orbital moments that spin–orbit coupling brings. The real moments on plutonium, and their order, may be quite different, and in many such metals they vanish.", "DFT can miss strong correlation in the 5f bands of plutonium, so the real states at the Fermi level may be quite different.", "r²SCAN can give a metal moments that are too large, or that the real one lacks, and can choose the wrong order."], "caution": "The crystal's structure or ground state is in some doubt; see the notes after the results.", "values": {"plasma_frequency_eV": 3.44, "rms_fermi_velocity_1e5_m_per_s": 5.37, "resistivity_times_mean_free_path_1e-16_ohm_m2": 26.0, "lowest_plasma_frequency_eV": 0.57, "highest_plasma_frequency_eV": 4.2, "resistivity_times_mean_free_path_along_best_axis_1e-16_ohm_m2": 17.6, "resistivity_times_mean_free_path_along_worst_axis_1e-16_ohm_m2": 539, "spin_polarisation_of_current_percent": -31}, "structure": {"cell": {"a": 6.997, "c": 14.681}, "sites": [["K", "6c", 0, 0, 0.39], ["Pu", "3a", 0, 0, 0], ["Pd", "9d", 0.5, 0, 0.5], ["H", "18h", 0.1165, 0.8835, 0.1538], ["H", "18h", 0.1557, 0.8443, 0.721]], "relaxed_in": "r²SCAN", "starting_structure": "a calculated one from the Alexandria database"}, "ground_state": {"method": "r²SCAN", "program": "dft", "energy_above_hull_meV_per_atom": 45, "magnetic_order": "ferromagnetic", "kind_of_order_is_decided_in_this_method": false}, "notes_on_the_results": {"notes": ["The plasma frequency is 4.20 eV in the ab plane and 0.57 along c, with a root mean square of 3.44.", "The resistivity times λ is 17.6 × 10⁻¹⁶ Ω m² in the ab plane and 539 along c, with a harmonic mean of 26.0.", "The mean plasma frequency is 2.02 eV for the majority spin and 2.79 eV for the minority spin, which add in squares. In these sums the two spins have 0.14 and 0.05 states per eV and atom, with root-mean-square velocities of 3.64 and 8.67 × 10⁵ m/s. With one relaxation time, the current's spin polarisation is 31%, in favour of the minority spin.", "The remaining notes are on the crystal's structure and ground state.", "The magnetic order is undecided, since an order that lay near or below parallel spins in rougher runs has no final run on this structure.", "A distortion to a lower symmetry strains the crystal by up to 0.6% and shifts atoms by up to 0.04 Å, which is averaged out in the structure that is given."]}, "run_times": {"this_property": ["r²SCAN single point with band energies, 9 runs (18 atoms, 432 k-points, spin-polarised): from 82 s to 3.4 min (both of those: bands at 700 k-points) on 16 vCPUs, summing to 23 min.", "BoltzTraP2, band interpolation and Boltzmann transport, 4 runs (18 atoms, 6 bands): from 10 s (735 irreducible k-points) to 22 s (2,100 irreducible k-points) on 4 vCPUs (Intel Xeon), summing to 55 s.", "Together these used 6.1 vCPU-hours."]}}